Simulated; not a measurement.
{"formula": "BiCd2SbO6", "space_group": "R3", "property": "refractive index and optical absorption", "method": {"name": "r²SCAN by independent particles, moved to HSE06's gap, without excitons, local fields, phonons or spin–orbit coupling", "program": "dft", "known_error": "In our tests on 54 crystals with direct gaps over 1.2 eV, it missed the refractive index measured below the gap by 3% on average, while Abbe numbers were about a quarter too high, and absorption near the edge was often only half the measured."}, "notes": ["If p, d or f levels of Bi and Sb form a band edge, spin–orbit coupling mixes them, which can shrink the spread between polarisations.", "The onsets share the error of HSE06's gap. In our tests on 56 compounds of Tl, Pb or Bi, HSE06 without spin–orbit coupling missed the measured gap by 0.5 eV on average, and was usually too wide.", "Coordinates of k are in the reciprocal axes of the conventional cell.", "The remaining notes are on the crystal's structure and ground state.", "With spin–orbit coupling a gap in r²SCAN is usually too narrow, so it needn't be nearer the real one than the gap without."], "caution": "Some of these results are doubtful; see the notes after them.", "structure": {"cell": {"a": 5.663, "c": 14.912}, "sites": [["Bi", "3a", 0, 0, 0], ["Cd", "3a", 0, 0, 0.2191], ["Cd", "3a", 0, 0, 0.7314], ["Sb", "3a", 0, 0, 0.5125], ["O", "9b", 0.0121, 0.7299, 0.5994], ["O", "9b", 0.0492, 0.3489, 0.1119]], "relaxed_in": "r²SCAN", "starting_structure": "a calculated one from the Alexandria database"}, "values": {"refractive_index_at_long_wavelengths": 2.18, "electronic_permittivity": 4.75, "refractive_index_at_589_nm": 2.27, "refractive_index_at_589_nm_by_polarisation": {"across c": 2.29, "along c": 2.24}, "birefringence_at_long_wavelengths": 0.048, "birefringence_at_589_nm": 0.049, "abbe_number": 17, "onset_of_direct_absorption_at_1_per_μm_eV": 3.62, "onset_above_band_gap_eV": 0.38, "onset_of_direct_absorption_at_10_per_μm_eV": 3.92, "direct_absorption_at_589_nm_per_μm": 0, "efficiency_of_an_ideal_solar_cell_0.5_μm_thick_by_direct_absorption_percent": 0.7}, "ground_state": {"method": "r²SCAN", "program": "dft", "energy_above_hull_meV_per_atom": 25, "magnetic_order": "none"}, "notes_on_the_results": {"notes": ["Every transition is moved up by 0.71 eV, which makes the least direct gap 3.61 eV, as in HSE06. The band gap in HSE06 is 3.23 eV, and without phonons nothing is absorbed between the two.", "The transition across r²SCAN's least direct gap, at the zone-boundary point k = (0, 0, 1.5), is allowed: its Kane energy 2|p|²/m is 1.23 eV, as a mean over polarisations (0.00 across c and 3.7 along c).", "Some polarisation reaches 1 per μm at 3.61 eV, and at 3.88 eV all of them do, a spread of 0.27 eV. By axis, it is first reached at 3.88 eV across c and 3.61 eV along c.", "Up to 11 eV, the mean ε₂, smoothed by 0.1 eV, has peaks of 4.8 at 4.2 eV and 5.4 at 5.5 eV.", "Spin–orbit coupling, which is left out, narrows the least direct gap by 0.20 eV, and may move the onsets by as much.", "The remaining notes are on the crystal's structure and ground state.", "Without spin–orbit coupling, a wide gap in r²SCAN of an oxide of Bi is typically within about 10% of the measured edge of absorption."]}, "run_times": {"this_property": ["HSE06 single point with band energies (10 atoms, 4×4×4 k-mesh, bands at 1 k-point): 28 s on 16 vCPUs (AMD EPYC).", "r²SCAN single point with independent-particle optics (10 atoms, 5×5×5 k-mesh, 84 bands, k·p interpolation between the k-points): 35 s on 4 vCPUs (Intel Xeon).", "r²SCAN single point with independent-particle optics (10 atoms, 5×5×5 k-mesh, 1 k-point for the optics, 17 empty bands): 12 s on 4 vCPUs (Intel Xeon).", "Together these used 11 vCPU-minutes."]}}